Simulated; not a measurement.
{"formula": "YbSiO3", "space_group": "Pm-3m", "property": "band gap", "method": {"name": "HSE06, without phonons or spin–orbit coupling, but for the values that name the coupling", "program": "dft", "known_error": "In our tests on two compounds of divalent ytterbium, HSE06's gap without spin–orbit coupling was 0.3 and 0.85 eV narrower than the measured one."}, "notes": ["The change that spin–orbit coupling makes to the gap is from HSE06 made self-consistent with it.", "HSE06 puts ytterbium's filled 4f levels too high, so a gap that starts from them is too narrow, and far too narrow with the coupling.", "The remaining notes are on the crystal's structure and ground state.", "r²SCAN binds trivalent Yb too weakly, by about 0.6 eV for each Yb atom beyond its usual error, and divalent YbCl₂ by 0.4, in our tests against measurement."], "caution": "The crystal's structure or ground state is in some doubt; see the notes after the results.", "structure": {"cell": {"a": 3.605}, "sites": [["Yb", "1a", 0, 0, 0], ["Si", "1b", 0.5, 0.5, 0.5], ["O", "3c", 0, 0.5, 0.5]], "relaxed_in": "r²SCAN", "starting_structure": "a calculated one from the Open Quantum Materials Database"}, "values": {"band_gap_eV": 1.55, "gap_type": "direct", "valence_top_at": "Γ", "conduction_bottom_at": "Γ", "least_direct_gap_eV": 1.55, "band_gap_with_spin_orbit_eV": 0.91, "least_direct_gap_with_spin_orbit_eV": 0.91}, "ground_state": {"method": "r²SCAN", "program": "dft", "energy_above_hull_meV_per_atom": 254, "band_gap_eV": 0.0, "band_gap_with_spin_orbit_eV": 0.0, "magnetic_order": "none"}, "notes_on_the_results": {"notes": ["The structure was relaxed as a metal's, since r²SCAN leaves it no gap.", "The remaining notes are on the crystal's structure and ground state.", "Another structure of this formula, one built by analogy with a form of CaSiO₃, in space group P-1, lies 227 meV per atom below the crystal.", "r²SCAN puts ytterbium's filled 4f states too high, which often closes a gap. In that functional the crystal's electrons nearly fill whole bands, so the real one may well be a semiconductor.", "Spin–orbit coupling takes the ground state's density of states at the Fermi level from 0.21 to 0.00 per eV per atom."]}, "run_times": {"this_property": ["HSE06 single point with band energies (5 atoms, 500 k-points, bands at 6 k-points): 49 s on 16 vCPUs (Intel Xeon).", "HSE06+SOC single point (5 atoms, 500 k-points): 75 s on 16 vCPUs (Intel Xeon).", "HSE06+SOC single point with band energies (5 atoms, 500 k-points, bands at 2 k-points): 3.4 min on 16 vCPUs (Intel Xeon).", "Together these used 87 vCPU-minutes."]}}